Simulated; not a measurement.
{"formula": "LiTi2O4", "space_group": "Fd-3m", "property": "sound speeds, the Debye temperature, and rough estimates of the thermal conductivity", "method": {"name": "Christoffel's equation for sound, starting from the crystal as relaxed in LDA", "program": "dft", "run_in": "LDA", "by_quantity": ["Debye temperature, longitudinal speed of sound, transverse speed of sound: LDA, from the elastic constants"], "in_general": "The elastic constants, from strained cells in the ground state's own method, give the speeds and the Debye temperature. Cahill's model gives the conductivity of a glass, and Slack's formula a rough one for the crystal, with no scattering calculated and the anharmonicity guessed from Poisson's ratio. In our test on 51 measured crystals, with r²SCAN's elastic constants, Slack's was typically off by a factor of 2.6, either way. The ground state's own program gives the stresses. Our own scripts fit the elastic constants to them, and apply the published formulas."}, "structure": {"origin_choice": 2, "cell": {"a": 8.261}, "sites": [["Li", "8a", 0.125, 0.125, 0.125], ["Ti", "16d", 0.5, 0.5, 0.5], ["O", "32e", 0.2618, 0.2618, 0.2618]], "relaxed_in": "LDA", "starting_structure": "a measured one from the Crystallography Open Database"}, "values": {"longitudinal_sound_speed_of_a_polycrystal_in_km/s": 7.91, "shear_sound_speed_of_a_polycrystal_in_km/s": 4.31, "Debye_mean_of_the_sound_speeds_in_km/s": 4.78, "highest_sound_speed_in_any_direction_in_km/s": 8.27, "lowest_sound_speed_in_any_direction_in_km/s": 3.69, "acoustic_impedance_of_a_polycrystal_in_MRayl": 31.1, "Debye_temperature_from_the_elastic_constants_in_K": 659, "least_lattice_thermal_conductivity_at_300_K_by_Cahill's_model_in_W/(m_K)": 1.47, "lattice_thermal_conductivity_at_300_K_by_Slack's_formula_in_W/(m_K)": null}, "notes_on_the_results": {"notes": ["Sound, from the elastic constants by the DFT code's LDA: in a polycrystal 7.91 km/s lengthwise and 4.31 in shear, from a bulk modulus of 149 GPa, a shear modulus of 72.8 GPa and a density of 3.93 g/cm³. Its acoustic impedance is 31.1 MRayl.", "The three waves' speeds in km/s are 7.48, 4.78 and 4.78 along a. Over all directions they range from 3.69 to 8.27.", "Debye temperature: 659 K, from a mean speed of 4.78 km/s, which is over the single crystal's directions and weights the slowest waves most.", "Cahill's model gives 1.47 W/(m K) at 300 K for the conductivity that its lattice would have as a glass, which is roughly the least that it could have.", "In LDA it is a metal, whose electrons carry and scatter heat, so Slack's estimate is left out."]}, "run_times": {"this_calculation": ["LDA relaxation in a fixed cell for the elastic constants, 2 runs (14 atoms, 12×12×12 k-mesh): 57 s (6 steps) and 65 s (5 steps) on 16 vCPUs (AMD EPYC)."]}}